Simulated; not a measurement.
{"title": "H₂O adding across the Ge–N back bond (to *NH) of (*N)₂(*NH)GeF, on β-Si₃N₄(0001) with 6.0 NH₂ and 6.0 NH per nm²", "sort": "addition across a back bond", "process": "chemical etching, by neutral molecules or atoms in a vacuum, with no ions, light or solvent", "equation": "(*N)₂(*NH)GeF + H₂O(g) → (*N)₂GeF(OH)···*NH₂", "notation": "A star marks an atom that is bound to the rest of the solid, a dot a dangling bond, and (g) one molecule or atom in the gas.", "surface": "β-Si₃N₄(0001) with 6.0 NH₂ and 6.0 NH per nm². Ge took the place of the reacting Si atom. On the reacting Ge atom, F took the place of NH₂.", "molecules": ["H₂O, water"], "series": [{"series": "A molecule breaks one of a surface atom's bonds (the proton's relay: none; the surface: β-Si₃N₄(0001) with 6.0 NH₂ and 6.0 NH per nm²; the site: 1; the bond: to *NH (a back bond); the atom's end groups: F; the atom's bonds to the solid: 3; the reacting element: Ge)", "what_changes": "the etchant", "here": "H₂O"}, {"series": "A molecule breaks one of a surface atom's bonds (the etchant: H₂O; the proton's relay: none; the surface: β-Si₃N₄(0001) with 6.0 NH₂ and 6.0 NH per nm²; the site: 1; the bond: to *NH (a back bond); the atom's end groups: F; the atom's bonds to the solid: 3)", "what_changes": "the reacting element", "here": "Ge"}, {"series": "A molecule breaks one of a surface atom's bonds (the etchant: H₂O; the proton's relay: none; the surface: β-Si₃N₄(0001) with 6.0 NH₂ and 6.0 NH per nm²; the site: 1; the atom's end groups at first: F; the reacting element: Ge; the kind of bond: one to the solid; the earlier steps' gas: HF)", "what_changes": "the number of earlier steps on that atom", "here": "0, (*N)₂(*NH)GeF, bond to *NH (a back bond)"}], "method": {"slab": "The slab was cut from the bulk crystal, with five atomic planes. Its lowest layers are held at the bulk's places, and their cut bonds are capped with H. Its top was annealed with the learned potential PET-MAD-S 1.6, and r²SCAN+rVV10 then chose among several forms. For this record DFT relaxed all but the 60 held atoms of the slab's 157 (GeSi₄₄N₆₈H₄₃F), in a periodic cell of 13.16 by 13.16 Å at 120° (1.50 nm²) that is 25 Å high. The cell's sides and the held atoms' places were set beforehand, with our DFT code, another plane-wave PAW code.", "dft": "Plane-wave PAW DFT in VASP 6.6.1, with a cutoff of 500 eV, the Γ point alone, Gaussian smearing of 0.01 eV and a dipole correction. Each gas is one molecule in a box, at the same cutoff. The PAW datasets are VASP's F_GW_new, Ge_d, H_GW, N_GW_new, O_GW_new and Si, whose projectors are applied in real space on slabs. Structures were converged on r²SCAN+rVV10's own forces, to 0.03 eV/Å unless a doubt says otherwise, by our optimiser, in which a learned potential only chooses the next point. Each energy is then a single point from a fresh start, with its total moment held at a whole number. Where a closed shell on a slab had orbitals that polarise easily, or a narrow gap, a start with opposed moments was tried too, and a triplet if that won, if the gap was narrow or, in r²SCAN+rVV10, if one atom had filled and empty levels close together. A molecule with a small gap was tried at other total moments. Other methods began from r²SCAN+rVV10's moments, and on a slab kept an open shell's total. The lowest state is given, and that search can miss a lower one. The values in HSE06-D3(BJ), rev-vdW-DF2 and RPBE are such single points on r²SCAN+rVV10's structures, and not those methods' own minima or saddles. RPBE has no dispersion term, so can put a state that dispersion binds, as it does a large adsorbed molecule, far too high. Short launches in RPBE start each run, seed its spins, and print the charges of r²SCAN+rVV10's orbitals, which they then hold still. Their energies and forces, of which VASP can warn, aren't used. HSE06's exact exchange is on VASP's coarser grid (PRECFOCK = Fast), which by an estimate puts about 1% of such cases off by 0.02 to 0.05 eV, or over 10% of a small value.", "search": "Paths were searched with the potential PET-MAD (PET-MAD-S 1.6, learned from r²SCAN without spin), with D3(BJ) added. From 1 choice of reacting atoms it relaxed 161 poses with the bonds half made, tried to climb from 11 of them to saddles, and drove the bonds from 16 other starts, and found 27 paths, repeats included. 3 of the lowest paths were then tried in DFT. The record gives one that runs downhill from the gas if there is one, and otherwise the lowest, preferring those without side reactions. Each saddle has a negative curvature in DFT, and was followed down on both sides. A lower path, or another reaction altogether, may exist. Any barrier between the gas and the path's start wasn't searched for in DFT. Beside those counts, a second search from 28 new starts, with another learned potential, offered DFT one further path. The path that is given came from it. The lowest product was also sought by a second search, from new starts.", "clusters": "A value “on a cluster” is the slab's in HSE06-D3(BJ), plus the named method's less HSE06-D3(BJ)'s on H10FGeN3OSi, which is cut from each structure around the reacting atoms, with H on its 7 cut bonds. A gas is its own cluster. Those runs are PySCF's, all-electron and scalar-relativistic (X2C), with density fitting and no counterpoise correction. The functionals are in x2c-TZVPPall with added diffuse functions, and the VV10 and rVV10 terms are evaluated on densities that were converged without them. CCSD(T) is on restricted Hartree–Fock orbitals in x2c-TZVPPall, with a frozen core, and without the empty natural orbitals that MP2 and HSE06 hardly fill. MP2 adds those orbitals and the step to x2c-QZVPPall with diffuse functions, without extrapolating. Whatever the cluster leaves out, such as most of a molecule's binding by dispersion, stays the hybrid's. As a test of the cut, the change from r²SCAN+rVV10 to HSE06-D3(BJ) in the barrier differs by 0.04 eV between cluster and slab, or 3% of that value. In six steps of deposition, ωB97M-V's values on a cluster lay a mean 0.07 eV (6%) from its values on the whole slab in our DFT code, mostly binding more, and 0.19 eV (25%) for one adsorption.", "zero_point_terms": "They are harmonic, from the vibrations of 10 atoms at and around the reacting bonds, with all the others held. DFT's are from central differences of 0.03 Å, which soften the turning of an X–H, so that a free H₂'s or HF's reads up to about 200i cm⁻¹. "}, "known_errors": ["Where 17 saddles from the same search were set against experiments, mostly for small molecules on silicon and metals, r²SCAN+rVV10's energy from the gas was off by 0.38 eV on average (70% of their mean size), and too low in 16. Against seven measured activation energies of eliminations from silanes, halodisilanes and germanes in the gas, r²SCAN+rVV10 with zero-point terms was off by 0.18 eV on average (8%), and missed our mark on the changes between like reactions (0.28 eV off, or about 100% of their mean size). On those molecules ωB97M-V (7%) and CCSD(T) (5%) met our marks. The highest step of one atom's removal didn't predict the measured activation energies of eight whole etches of Si and SiO₂, and missed our mark. Three of those, all by halogens or their atoms, had a stage for which no path to a stable product was found, and the other five were off by 0.8 eV on average (about 80%). These checks, and any counts of repeated searches, are from calculations in our DFT code, another code. The quickest 26 of 28 steps that were searched afresh in both codes had the same sort of outcome, though in one a search found only a part of the path. Their r²SCAN+rVV10 barriers and other energies differed by a mean 0.018 eV (under 2%), and by at most 0.05 eV but for two reaction energies (0.13 and 0.28 eV), whose searches probably found different products. The other 2 weren't compared.", "In a random 44 steps with a whole barrier, a harder search from another seed moved that by a mean 0.04 eV (3%), and lowered no highest saddle by over 0.05 eV, but in two it found only a barrier 0.3 or 0.5 eV (5 or 48%) higher. Of eight with a partial or stray path, it lowered one by 1.05 eV (75% of those barriers' mean). Of 11 with no barrier, it gave a saddle in one. ", "Energies are electronic ones, extrapolated to no smearing, with no zero-point, thermal or entropy terms and no spin–orbit coupling. They hold for this slab and coverage, and the slab's size wasn't varied for this case."], "doubts": ["The crystal's own narrow channels run straight through the slab, to its held back."], "reacting_bonds": {"mechanism_searched": "The reacting Ge atom gains OH, and its N gains H. The learned potential found no product in which those two stay apart, so they may keep a dative bond (···).", "site_and_mechanism": "directly", "bonds_to_form": ["Ge85–O158", "N99–H159"], "bonds_to_break": ["O158–H159"], "bonds_free_to_break_or_stay": ["Ge85–N99"]}, "outcome": "One saddle was found on the path.", "values": [{"quantity": "barrier", "definition": "The energy of the saddle less that of the adsorbed complex. The path itself starts 0.08 eV above the latter, and no barrier between those two was calculated.", "eV": {"r²SCAN+rVV10": 1.28, "CCSD(T) on a cluster": 1.63, "HSE06-D3(BJ)": 1.44, "rev-vdW-DF2": 1.3, "RPBE": 1.79, "ωB97M-V on a cluster": 1.52}, "agreement": "The slab's 3 methods with dispersion span 0.16 eV, or 12% of r²SCAN+rVV10's value.", "zero_point_term_to_add_eV": {"r²SCAN+rVV10": -0.07}}, {"quantity": "saddle's energy from the gas", "definition": "The energy of the saddle less that of the reactants apart. It's negative where the saddle lies below the gas's level.", "eV": {"r²SCAN+rVV10": 0.79, "CCSD(T) on a cluster": 1.19, "HSE06-D3(BJ)": 0.99, "rev-vdW-DF2": 0.85, "RPBE": 1.59, "ωB97M-V on a cluster": 1.07}, "agreement": "The slab's 3 methods with dispersion agree on the sign, and span 0.20 eV, or 25% of r²SCAN+rVV10's value. RPBE, without dispersion, has the same sign as r²SCAN+rVV10.", "zero_point_term_to_add_eV": {"r²SCAN+rVV10": 0.01}}, {"quantity": "reverse barrier", "definition": "The energy of the saddle less that of the path's end.", "eV": {"r²SCAN+rVV10": 0.68, "CCSD(T) on a cluster": 0.81, "HSE06-D3(BJ)": 0.69, "rev-vdW-DF2": 0.65, "RPBE": 0.75, "ωB97M-V on a cluster": 0.79}, "agreement": "The slab's 3 methods with dispersion span 0.04 eV, or 6% of r²SCAN+rVV10's value.", "zero_point_term_to_add_eV": {"r²SCAN+rVV10": -0.14}}, {"quantity": "adsorption energy", "definition": "The energy of the adsorbed complex less that of the reactants apart. It's negative where the gas binds, before it reacts. Only places near the reacting sites were searched.", "eV": {"r²SCAN+rVV10": -0.49, "CCSD(T) on a cluster": -0.44, "HSE06-D3(BJ)": -0.45, "rev-vdW-DF2": -0.45, "RPBE": -0.19, "ωB97M-V on a cluster": -0.45}, "agreement": "The slab's 3 methods with dispersion agree on the sign, and span 0.04 eV, or 8% of r²SCAN+rVV10's value. RPBE, without dispersion, has the same sign as r²SCAN+rVV10.", "zero_point_term_to_add_eV": {"r²SCAN+rVV10": 0.07}}, {"quantity": "reaction energy", "definition": "The energy of the path's end less that of the reactants apart. It's negative where the step releases energy. The product is the minimum in which this path ends, and may not be the lowest.", "eV": {"r²SCAN+rVV10": 0.11, "CCSD(T) on a cluster": 0.38, "HSE06-D3(BJ)": 0.3, "rev-vdW-DF2": 0.2, "RPBE": 0.84, "ωB97M-V on a cluster": 0.27}, "agreement": "The slab's 3 methods with dispersion agree on the sign, and span 0.19 eV, or 173% of r²SCAN+rVV10's value. RPBE, without dispersion, has the same sign as r²SCAN+rVV10.", "zero_point_term_to_add_eV": {"r²SCAN+rVV10": 0.14}}], "rate_constants": {"about": "log₁₀ of rates in s⁻¹ over one saddle at one site, by harmonic transition-state theory. Each takes its method's energies, and r²SCAN+rVV10's quantum vibrations of the atoms that the zero-point terms cover, with those under 50 cm⁻¹ raised to that. The spread is that of the methods with dispersion. It isn't the whole error, since tunnelling, other paths, anharmonic motion and the other atoms' entropy are left out. None is given where a barrier is too low for the theory, or from a molecule that the method binds by under 3kT. They haven't been checked against measurements, and aren't rates of growth or etching.", "tables": [{"of": "From the gas over the saddle. It's for a free site and an ideal gas at 1 Torr, and holds while adsorbed molecules mostly desorb again. None is given where they would mostly fill the site.", "rates": [{"celsius": 25, "log10_per_second": {"r²SCAN+rVV10": -11.2, "CCSD(T) on a cluster": -18.1, "HSE06-D3(BJ)": -14.7, "rev-vdW-DF2": -12.3, "RPBE": -24.9, "ωB97M-V on a cluster": -16.0}, "spread_in_decades": 6.9}, {"celsius": 250, "log10_per_second": {"r²SCAN+rVV10": -5.8, "CCSD(T) on a cluster": -9.6, "HSE06-D3(BJ)": -7.7, "rev-vdW-DF2": -6.4, "RPBE": -13.5, "ωB97M-V on a cluster": -8.5}, "spread_in_decades": 3.8}, {"celsius": 600, "log10_per_second": {"r²SCAN+rVV10": -2.7, "CCSD(T) on a cluster": -5.0, "HSE06-D3(BJ)": -3.9, "rev-vdW-DF2": -3.1, "RPBE": -7.4, "ωB97M-V on a cluster": -4.3}, "spread_in_decades": 2.3}]}, {"of": "From the adsorbed complex over the saddle. The molecule can desorb instead, so this doesn't rank gases by how readily they react.", "rates": [{"celsius": 25, "log10_per_second": {"r²SCAN+rVV10": -8.9, "CCSD(T) on a cluster": -14.8, "HSE06-D3(BJ)": -11.7, "rev-vdW-DF2": -9.3, "RPBE": -17.5, "ωB97M-V on a cluster": -12.9}, "spread_in_decades": 5.9}, {"celsius": 250, "log10_per_second": {"r²SCAN+rVV10": -0.4, "CCSD(T) on a cluster": -3.7, "HSE06-D3(BJ)": -2.0, "rev-vdW-DF2": -0.6, "RPBE": null, "ωB97M-V on a cluster": -2.7}, "spread_in_decades": 3.3}, {"celsius": 600, "log10_per_second": {"r²SCAN+rVV10": 4.1, "CCSD(T) on a cluster": 2.1, "HSE06-D3(BJ)": 3.2, "rev-vdW-DF2": 4.0, "RPBE": null, "ωB97M-V on a cluster": 2.7}, "spread_in_decades": 2.0}]}, {"of": "Backwards from the path's end over the saddle.", "rates": [{"celsius": 25, "log10_per_second": {"r²SCAN+rVV10": 3.4, "CCSD(T) on a cluster": 1.2, "HSE06-D3(BJ)": 3.1, "rev-vdW-DF2": 3.8, "RPBE": 2.2, "ωB97M-V on a cluster": 1.4}, "spread_in_decades": 2.6}, {"celsius": 250, "log10_per_second": {"r²SCAN+rVV10": 7.5, "CCSD(T) on a cluster": 6.2, "HSE06-D3(BJ)": 7.3, "rev-vdW-DF2": 7.7, "RPBE": 6.8, "ωB97M-V on a cluster": 6.4}, "spread_in_decades": 1.5}, {"celsius": 600, "log10_per_second": {"r²SCAN+rVV10": 9.7, "CCSD(T) on a cluster": 8.9, "HSE06-D3(BJ)": 9.6, "rev-vdW-DF2": 9.8, "RPBE": 9.3, "ωB97M-V on a cluster": 9.0}, "spread_in_decades": 0.9}]}]}, "notes": ["A separate search over sites and conformers found no product of this equation alone that lies more than 0.05 eV below this path's."], "states": {"about": "All of these are r²SCAN+rVV10's, unless a key names another method. An atom's number is its place in the cell, and a bonded neighbour is any atom within about 1.3 times the sum of the covalent radii, which at a saddle can be a mere contact. Energies count from the surface before the step, with any arriving gas far away. An imaginary wavenumber is from DFT's curvature along a direction that the optimiser's model gave, so its size is roughly a lower limit. Stiff vibrations are the harmonic ones above 1300 cm⁻¹, of the atoms around the reacting bonds alone. A slab's gap and edges are those of the whole thin slab at its k-points, surface states and underside included, so they aren't the material's own. Where a molecule has no bound empty level, its LUMO is a state of its box. The dipole is the whole cell's, and is positive where its positive end is on top. Bader's charges are from VASP's smooth valence density, in basins that critic2 found, and in tests lay up to 0.23 e from those of our DFT code (about 6% of Si's, and 10% of H's). ", "in_order": [{"state": "the surface before the step", "is": "a minimum", "lengths_Å": {"Ge85–N99": 1.8}, "stiff_vibrations_per_cm": [3377], "bonded_neighbours_Å": {"Ge85": "F157 1.76, N99 1.80, N94 1.81, N79 1.81", "N99": "H132 1.02, Si72 1.72, Ge85 1.80"}, "bader_charges_e": {"Ge85": 2.28, "N99": -1.77}, "gap_eV": {"r²SCAN+rVV10": 3.91, "HSE06-D3(BJ)": 4.38}, "band_edges_from_the_vacuum_eV": {"r²SCAN+rVV10": {"highest_filled": -4.49, "lowest_empty": -0.59}, "HSE06-D3(BJ)": {"highest_filled": -5.09, "lowest_empty": -0.7}}, "dipole_e_Å": 0.54, "angles_deg": {"Ge85–N99–Si72": 124}}, {"state": "the arriving gas", "is": "a molecule of H₂O", "lengths_Å": {"O158–H159": 0.96}, "stiff_vibrations_per_cm": [1629, 3778, 3882], "bonded_neighbours_Å": {"O158": "H159 0.96, H160 0.96", "H159": "O158 0.96"}, "bader_charges_e": {"O158": -1.25, "H159": 0.62}, "homo_lumo_gap_eV": {"r²SCAN+rVV10": 7.19, "HSE06-D3(BJ)": 7.95}}, {"state": "the adsorbed complex", "is": "a minimum off the path, the lowest that was found with the gas whole, which may lie at another site", "energy_eV": -0.49, "lengths_Å": {"O158–H159": 0.97, "H159–F157": 1.89, "O158–H143": 2.26}, "stiff_vibrations_per_cm": [1633, 3354, 3617, 3836], "bonded_neighbours_Å": {"H143": "N139 1.01", "F157": "Ge85 1.78", "O158": "H160 0.96, H159 0.97", "H159": "O158 0.97"}, "bader_charges_e": {"H143": 0.48, "F157": -0.76, "O158": -1.28, "H159": 0.66, "sum over the atoms from the gas": -0.01}, "gap_eV": {"r²SCAN+rVV10": 3.85, "HSE06-D3(BJ)": 4.28}, "dipole_e_Å": 0.61}, {"state": "the path's start", "is": "a minimum", "energy_eV": -0.42, "lengths_Å": {"Ge85–O158": 4.13, "N99–H159": 3.42, "O158–H159": 0.98, "Ge85–N99": 1.8}}, {"state": "the saddle", "is": "a saddle", "energy_eV": 0.79, "lengths_Å": {"Ge85–O158": 2.04, "N99–H159": 1.31, "O158–H159": 1.17, "Ge85–N99": 1.94}, "angles_deg": {"H159–O158–Ge85": 73, "N99–Ge85–O158": 71, "O158–H159–N99": 138, "Ge85–N99–H159": 74}, "imaginary_wavenumber_per_cm": 979, "stiff_vibrations_per_cm": [1554, 1842, 3344, 3358], "bonded_neighbours_Å": {"Ge85": "F157 1.82, N94 1.83, N79 1.85, N99 1.94, O158 2.04", "N99": "H132 1.02, H159 1.31, Si72 1.72, Ge85 1.94", "O158": "H160 0.98, H159 1.17, Ge85 2.04", "H159": "O158 1.17, N99 1.31"}, "bader_charges_e": {"Ge85": 2.31, "N99": -1.77, "O158": -1.29, "H159": 0.57, "sum over the atoms from the gas": -0.07}, "gap_eV": {"r²SCAN+rVV10": 3.92, "HSE06-D3(BJ)": 4.44}, "dipole_e_Å": 0.47}, {"state": "the path's end", "is": "a minimum", "energy_eV": 0.11, "lengths_Å": {"Ge85–O158": 1.84, "N99–H159": 1.03, "O158–H159": 2.05, "Ge85–N99": 2.0}, "stiff_vibrations_per_cm": [1632, 3128, 3245, 3780], "bonded_neighbours_Å": {"Ge85": "O158 1.84, N94 1.86, N79 1.88, N99 2.00, F157 1.89", "N99": "H159 1.03, H132 1.03, Si72 1.75, Ge85 2.00", "O158": "H160 0.96, Ge85 1.84", "H159": "N99 1.03"}, "bader_charges_e": {"Ge85": 2.33, "N99": -1.69, "O158": -1.26, "H159": 0.5, "sum over the atoms from the gas": -0.14}, "gap_eV": {"r²SCAN+rVV10": 3.82, "HSE06-D3(BJ)": 4.34}, "dipole_e_Å": 0.57}]}, "structures": {"about": "Positions in Å of the reacting groups and the atoms that hold them, with the vacuum along +z. The minima and saddles are r²SCAN+rVV10's. The slab is periodic in its plane, so two bonded atoms may be printed a cell apart.", "the path's start": "Si72 -1.18 2.41 11.56; N79 1.97 1.34 11.50; Ge85 1.55 2.23 13.01; N94 2.22 3.89 13.24; N99 -0.24 2.42 13.01; H132 -0.47 3.25 13.58; F157 2.06 1.35 14.46; O158 -0.07 -0.05 16.06; H159 -0.86 0.25 15.58; H160 0.66 0.35 15.57", "the saddle": "Si72 -1.20 2.43 11.53; N79 1.95 1.32 11.55; Ge85 1.63 2.10 13.20; N94 2.23 3.83 13.26; N99 -0.25 2.48 12.97; H132 -0.56 3.22 13.60; F157 2.87 1.42 14.35; O158 0.56 0.77 14.31; H159 -0.20 1.35 13.64; H160 0.92 -0.07 13.95", "the path's end": "Si72 -1.23 2.44 11.48; N79 1.91 1.33 11.59; Ge85 1.58 2.01 13.30; N94 2.21 3.77 13.28; N99 -0.31 2.55 12.97; H132 -0.43 3.48 13.41; F157 3.03 1.21 14.22; O158 0.72 1.26 14.74; H159 -0.85 1.98 13.64; H160 1.40 0.77 15.22"}, "run_times": ["search for the lowest product with the learned potential PET-MAD and D3(BJ), 2 runs (160 atoms): 556 to 571 s each on 16 vCPUs (AMD EPYC).", "search for the step's paths with the learned potential PET-MAD and D3(BJ) (160 atoms): 2,400 s on 16 vCPUs (AMD EPYC).", "starts for a second search with the learned potential PET-MAD and D3(BJ) (160 atoms): 559 s on 8 vCPUs (AMD EPYC).", "searches for saddles and their ends with a learned potential, and not DFT (160 atoms): 33 s on one shared H100.", "single points on a second search's paths with the learned potential PET-MAD and D3(BJ) (160 atoms): 80 s on 4 vCPUs (AMD EPYC).", "first guesses at the step's saddles with the learned potential PET-MAD and D3(BJ) (160 atoms): 733 s on 16 vCPUs (Intel Xeon).", "relaxations with a learned potential, and not DFT (160 atoms): 26 s on one shared H100.", "checks of the proposed structures with the learned potential PET-MAD and D3(BJ) (160 atoms): 27 s on 8 vCPUs (AMD EPYC).", "single points of a molecule or a capped cluster in HSE06-D3(BJ), ωB97M-V, r²SCAN+rVV10, in a triple-zeta basis, in PySCF, 5 runs (3 to 17 atoms): 12 to 131 s each on 8 vCPUs (AMD EPYC).", "CCSD(T) of a molecule or a capped cluster in a triple-zeta basis, with MP2 in a quadruple-zeta one, in PySCF, 4 runs (14 to 17 atoms): 246 to 637 s each on 16 vCPUs (AMD EPYC).", "CCSD(T) of a molecule or a capped cluster in a triple-zeta basis, with MP2 in a quadruple-zeta one, in PySCF (3 atoms): 6 s on 8 vCPUs (AMD EPYC)."]}